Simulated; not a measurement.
{"formula": "Sn6SiO8", "space_group": "P6_3mc", "property": "second-order optical susceptibility", "method": {"name": "r²SCAN perturbation theory to third order, for the electrons at low frequency with the ions held", "program": "The DFT code, with our own scripts for the figures over directions", "known_error": "In our tests on 17 crystals with gaps over 1.5 eV in r²SCAN, a main entry was typically 15% from the one measured with infrared light and at worst 3 times it, in NaNO₂, and small entries were far rougher."}, "notes": ["The response has local fields but no excitons, and keeps r²SCAN's own gap, which is about 2.1 eV on its k-mesh, though a mesh can miss the band edges.", "d is half of χ⁽²⁾, in Voigt's notation with x along a and z along c. Symmetry, and Kleinman's at low frequency, gives the entries that aren't listed, and all change sign in the inverted crystal.", "A powder's d is Kurtz and Perry's root mean square over orientations, which ignores phase matching. The largest d is a size, without its sign.", "Where a cation has a lone pair, as Pb, Bi and Sn can, r²SCAN can greatly overstate the polar distortion, as it did in PbTiO₃ and Sn₂P₂S₆.", "The values leave out spin–orbit coupling.", "The remaining notes are on the crystal's structure and ground state.", "The gap in r²SCAN is typically 20 to 30% too narrow, by our tests."], "caution": "Some of these results are doubtful; see the notes after them.", "structure": {"cell": {"a": 7.321, "c": 11.847}, "sites": [["Sn", "6c", 0.1723, 0.8277, 0], ["Sn", "6c", 0.4941, 0.5059, 0.2424], ["Si", "2b", "1/3", "2/3", 0.499], ["O", "2b", "1/3", "2/3", 0.3601], ["O", "2b", "1/3", "2/3", 0.9782], ["O", "6c", 0.1933, 0.8067, 0.1744], ["O", "6c", 0.4559, 0.5441, 0.546]], "relaxed_in": "r²SCAN", "starting_structure": "a measured one from the Crystallography Open Database"}, "values": {"powder_d_pm_per_V": 3.64, "largest_d_with_pump_and_harmonic_polarised_alike_pm_per_V": 7.6, "light_polarised_for_that_d": "along c", "d_pm_per_V": {"d33": -7.6, "d31": 2.95}, "refractive_indices_for_light_polarised": {"across c": 2.276, "along c": 2.243}, "miller_ratio_pm_per_V": 0.052}, "ground_state": {"method": "r²SCAN", "program": "dft", "energy_above_hull_meV_per_atom": 45, "magnetic_order": "none"}, "notes_on_the_results": {"notes": ["Miller's ratio is the powder's d over the cube of the mean linear susceptibility. The run bounds its own numerical error at 0.08 pm/V in an entry of d.", "A vibration at Γ is imaginary, at 90i cm⁻¹, so in r²SCAN the crystal would distort, unless zero-point motion or heat holds it. The values are for the structure as it stands."]}, "run_times": {"this_property": ["r²SCAN DFPT Raman tensors and χ⁽²⁾ with their ground state (30 atoms, 32 k-points, 144-point k-mesh for the field's response in a reduced basis): 41 min on 32 vCPUs (AMD EPYC)."]}}